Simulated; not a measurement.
{"formula": "Ca3Au4Ge4", "space_group": "Immm", "property": "Bader charges", "method": {"name": "r²SCAN, with Bader's analysis of the density", "program": "our DFT code", "known_error": "In our tests on over 100 crystals, our DFT code's and VASP's mean charges of an element differed by 0.01 e in the median, and by about 0.3 e at most, in perchlorates, where our DFT code's match a calculation with all the electrons."}, "notes": ["Sites are numbered by element in the order of the structure's list, and are given only where an element's atoms differ by 0.05 e or more.", "A Bader charge is not an oxidation state: in a salt it's usually smaller, and in an alloy it also counts how the atoms share the space.", "Our own script averages the atoms' charges, and gives any maximum of the density on a bond between two like atoms of a non-metal or metalloid to those atoms.", "Electrons between the atoms, as in an electride, count as an atom's unless the density has a maximum there.", "The values leave out spin–orbit coupling."], "structure": {"cell": {"a": 4.231, "b": 4.392, "c": 25.665}, "sites": [["Ca", "2a", 0, 0, 0], ["Ca", "4j", 0.5, 0, 0.352], ["Au", "4i", 0, 0, 0.2533], ["Au", "4j", 0.5, 0, 0.0943], ["Ge", "4i", 0, 0, 0.4527], ["Ge", "4j", 0.5, 0, 0.1917]], "relaxed_in": "r²SCAN", "starting_structure": "a calculated one from the Open Quantum Materials Database"}, "values": {"mean_charges_e": {"Ca": 1.46, "Au": -0.89, "Ge": -0.2}, "charges_of_unlike_sites_e": {"Au1": -0.67, "Au2": -1.11, "Ge1": -0.43, "Ge2": 0.03}, "mean_basin_volumes_Å3": {"Ca": 14.3, "Au": 26.8, "Ge": 22.1}}, "ground_state": {"method": "r²SCAN", "program": "our DFT code", "energy_above_hull_meV_per_atom": 49, "magnetic_order": "none"}, "run_times": {"this_property": ["Our DFT code, r²SCAN single point with Bader charges (11 atoms, 400 k-points): 79 s on 4 vCPUs (Intel Xeon)."]}}